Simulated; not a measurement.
{"formula": "BiCuTeO6", "space_group": "P2/c", "property": "band gap and magnetic moments under pressure", "method": {"name": "r²SCAN, from cells of slightly less and more volume with the shape and atoms relaxed, at 0 K", "program": "dft", "known_error": "In our tests of r²SCAN on nine mostly stiff crystals without moments, the gap's dE/d ln V was on average 1.0 eV from the measured one and its dE/dP 7 meV per GPa, though a soft crystal's error per GPa can be many times that, and those tests say nothing of a magnet's slopes."}, "notes": ["The slopes leave out spin–orbit coupling, which can change them.", "The remaining notes are on the crystal's structure and ground state.", "r²SCAN binds monovalent Cu in oxides too weakly against divalent Cu and the metal, by about 0.1 eV for each Cu atom in our test against measurement. So it makes Cu₂O unstable against CuO and Cu, though the real one is stable.", "r²SCAN can choose the wrong magnetic order, or give one to a crystal that really has none."], "caution": "Some of these results are doubtful; see the notes after them.", "structure": {"cell": {"a": 5.671, "b": 9.587, "c": 10.22, "beta": 115.92}, "sites": [["Bi", "2e", 0, 0.1407, 0.25], ["Bi", "2f", 0.5, 0.6634, 0.25], ["Cu", "4g", 0.2638, 0.3102, 0.0416], ["Te", "2e", 0, 0.4631, 0.25], ["Te", "2f", 0.5, 0.9921, 0.25], ["O", "4g", 0.2069, 0.4671, 0.1424], ["O", "4g", 0.2177, 0.3139, 0.374], ["O", "4g", 0.2408, 0.3954, 0.8731], ["O", "4g", 0.2483, 0.1444, 0.1354], ["O", "4g", 0.2838, 0.1473, 0.6247], ["O", "4g", 0.2993, 0.0033, 0.3629]], "relaxed_in": "r²SCAN", "starting_structure": "a guess, made by putting other elements into a known structure and scaling its cell"}, "values": {"gap_slope_with_pressure_meV_per_GPa": -24.7, "gap_slope_with_log_volume_eV": 1.31, "least_direct_gap_slope_with_log_volume_eV": 1.29, "log_moment_slope_with_log_volume": 0.29, "hydrostatic_bulk_modulus_GPa": 53.2}, "ground_state": {"method": "r²SCAN", "program": "dft", "energy_above_hull_meV_per_atom": 175, "band_gap_eV": 0.68, "band_gap_with_spin_orbit_eV": 0.66, "magnetic_order": "antiferromagnetic"}, "notes_on_the_results": {"notes": ["With 2% less and more volume (steps of 0.02 in ln V), and the shape and atoms relaxed, in the same magnetic order, the pressure changes by +1.13 and −1.00 GPa, which is a bulk modulus of 53.2 GPa. Each 1% of volume changes a by 0.31%, b by 0.07% and c by 0.34%, and the angles too.", "The r²SCAN gap changes by −26 meV when squeezed and by +27 meV when stretched, so dE/d ln V is 1.31 eV and dE/dP is −24.7 meV per GPa.", "The least direct gap changes by −25 meV when squeezed and by +27 meV when stretched, so its dE/d ln V is 1.29 eV and its dE/dP is −24.3 meV per GPa.", "The integral of the spin density's size, which is 0.11 μB per atom, changes by −0.56% when squeezed and by +0.61% when stretched, so d ln m/d ln V is 0.29.", "Its elastic constants didn't settle whether the structure is mechanically stable, and these results are for it with its symmetry kept.", "The remaining notes are on the crystal's structure and ground state.", "The crystal's relaxation began in space group P-31c with 18 atoms in the primitive cell, and didn't keep that symmetry.", "The ground state's band edges weren't searched for again with spin–orbit coupling, so its gap with that may be too wide.", "Without a U, the gap in r²SCAN of a compound with moments on an open d shell can be several times too narrow."]}, "run_times": {"this_property": ["r²SCAN relaxation in a fixed cell, 7 runs (72 atoms, 40 k-points, spin-polarised): from 2.7 min (4 steps) to 5.2 min (8 steps) on 16 vCPUs (AMD EPYC), summing to 28 min.", "r²SCAN single point with band energies, 3 runs (72 atoms, 40 k-points, bands at 66 k-points, spin-polarised): 2.9 to 3.1 min each on 16 vCPUs (AMD EPYC), summing to 9.0 min.", "Together these used 9.8 vCPU-hours."]}}